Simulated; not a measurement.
{"formula": "Na3CuSnSe4", "space_group": "P2_1/c", "property": "Mössbauer parameters", "of": {"nucleus": "119Sn"}, "method": {"name": "r²SCAN+rVV10", "program": "dft", "known_error": "In our tests its isomer shifts missed 27 measured ones by 0.12 mm/s on average, and its splittings were typically a quarter off, and too large for tin(II)."}, "notes": ["The parameters are for atoms at rest. Velocities are for the γ ray of 23.87 keV. The splitting has the sign of eQVzz, for the excited level's tabulated quadrupole moment Q of −132 mb (Stone, IAEA, INDC(NDS)-0833, 2021).", "The isomer shift is against CaSnO₃ or SnO₂, from the density at the nucleus by a straight line that is fitted to the measured shifts of 27 sites. How well it ranks similar crystals hasn't been tested.", "Spin–orbit coupling is left out, which can move the gradients at and beside Sn. In our tests it moved some heavy elements' by next to nothing, and Bi's in Bi₂Se₃ by over half.", "The remaining notes are on the crystal's structure and ground state.", "r²SCAN+rVV10 puts Cu's and Ag's filled d levels too high, so such a compound's gap is typically 0.6 to 1.1 eV too narrow, and can close."], "values": {"sites": {"Sn": {"isomer_shift_mm_per_s": 1.58, "quadrupole_splitting_mm_per_s": -0.21, "Vzz_1e21_V_per_m2": 2.43, "asymmetry": 0.59, "Vzz_axis": "along c"}}}, "structure": {"cell": {"a": 6.845, "b": 10.13, "c": 14.478, "beta": 117.68}, "sites": [["Na", "4e", 0.1005, 0.1192, 0.125], ["Na", "4e", 0.2446, 0.606, 0.0158], ["Na", "4e", 0.3172, 0.1363, 0.8767], ["Cu", "4e", 0.1159, 0.6073, 0.2103], ["Sn", "4e", 0.3914, 0.6376, 0.8044], ["Se", "4e", 0.1159, 0.6795, 0.6146], ["Se", "4e", 0.2127, 0.1011, 0.6585], ["Se", "4e", 0.2742, 0.0744, 0.358], ["Se", "4e", 0.3577, 0.6596, 0.3995]], "relaxed_in": "r²SCAN+rVV10", "starting_structure": "a measured one from the Crystallography Open Database"}, "ground_state": {"method": "r²SCAN+rVV10", "program": "dft", "energy_above_hull_meV_per_atom": 21, "magnetic_order": "none"}, "notes_on_the_results": {"notes": ["By Löwdin's projections, Sn's valence shell holds 1.25 s and 2.12 p electrons, of which the p orbital along the axis of Vzz holds 0.70 electrons, and the two across it 0.71 each on average. These counts move charge from anions to cations, so they compare only between sites with like neighbours, and to about 0.03 electron. In our tests an imbalance of under 0.2 electron followed the gradient poorly. In a few test crystals an s electron was worth about +3.6 mm/s of shift, and a p electron −0.4."]}, "run_times": {"this_property": ["r²SCAN+rVV10 single point with electric field gradients (36 atoms, 54 k-points): 53 s on 16 vCPUs (AMD EPYC).", "r²SCAN+rVV10 single point (36 atoms, 54 k-points): 73 s on 16 vCPUs (AMD EPYC).", "Together these used 34 vCPU-minutes."]}}